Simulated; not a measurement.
{"fragment": "HCOOH", "formula": "CH2O2", "covered_by": "CH3*, 6 in the cell, or 5.9 a nm²", "face": "Ru(0001)", "about": "Part of a network of reactions for the thermal atomic layer deposition of Ru on itself. The slab was cut from the crystal at rev-vdW-DF2's lattice (a = 2.711, c = 4.276 Å), and is 6.4 Å thick, with its lowest 50% of atoms held. In rev-vdW-DF2's tests of this slab with Cl, CO and an adatom, a finer k-mesh than the energies' moved an energy of adsorption by up to 0.01 eV (0.5%), a wider cell (where the site was the same) by 0.01 eV (0.6%), and more held layers by 0.07 eV (3.3%), where the percentages are of those energies' mean size.", "method": "Plane-wave PAW DFT in our DFT code. rev-vdW-DF2 made the structures and vibrations, from starts that learned potentials proposed, and r²SCAN+rVV10, optB88-vdW and RPBE are single points on those structures. optB88-vdW is close kin to rev-vdW-DF2, so their agreement shows little. RPBE has no dispersion, so it binds large fragments too weakly, to the slab and to each other. A star marks what is adsorbed. Energies are electronic, with no zero-point energy unless they say so. PET-MAD ran with D3 dispersion. The slab is Ru64, with its lowest 32 atoms held, in a cell of 1.02 nm² by 25 Å, with a dipole correction. Its k-mesh is 2×2 shifted for structures and 3×3 shifted for energies, which are extrapolated from a Gaussian smearing of 0.2 eV. Each energy had a search for lower electronic states. rev-vdW-DF2's also tested for a magnet, and the other methods have spin only where it found one. In a bond or a structure the slab's atoms are marked (s) and the layer's (l), and z is from the slab's highest atom under the layer alone. Atoms count as bonded within 1.22 times the sum of their covalent radii plus 0.1 Å, and hollows of different stacking aren't told apart. Wavenumbers are with the slab held still, so by the reduced mass the stretch of a bond to one of its atoms is too low, by up to about half where that atom is much the lighter. The layer is held still too, so the stretch of a heavy atom's bond to one of its light atoms can be several times too low. The layer's copies are spectators, and whatever the equation names is added to them. Every structure has that same count, which stay whole on the slab but are arranged anew, and its energy is taken against the layer alone, as its own search arranged it, which needn't be the lowest way. What is added can squeeze the spectators into the rest of a small cell, which can cost more than on a wide face at this coverage. Only a metal atom that is added, bare or in a complex, may bond to spectators, and not if one of its ligands is their like. Any other bond to one counts as another species, and so as another step. Whether such a layer would form, or last at a process's temperature, isn't tested here.", "the_layer_alone_in_rev-vdW-DF2": {"copies_by_their_bonds": {"C to 3 Ru": 4, "C to 2 Ru": 2}}, "known_errors": ["Against 9 binding energies of H, O and small molecules on Ru, Rh and Ir, derived from measurements, the mean absolute error was 0.33 eV (29% of the mean size) in rev-vdW-DF2, 0.49 (43%) in r²SCAN+rVV10, 0.33 (29%) in optB88-vdW and 0.29 (25%) in RPBE. In rev-vdW-DF2, all of them were too strong. RPBE's error is mostly that of NH₃ and two alkanes, which it binds too weakly or not at all. In rev-vdW-DF2, 7 differences between them of over 0.2 eV (0.61 on average) were 25% off, and 100% had the right sign. So rev-vdW-DF2 missed our pass mark (0.2 eV and 25%, with differences under 50% off and 85% right in sign). Trends between faces are barely tested. No measured case had a halogen, a precursor or a large ligand, or was on Mo or a compound.", "That check is of clean faces. Among spectators only two values were checked, water's binding among O on Ru and CO's barrier to burning among O on Rh (with 0.44 of a layer, against the measured 0.5), and the mean absolute error was 0.18 eV (20% of the mean size) in rev-vdW-DF2, 0.33 (37%) in r²SCAN+rVV10, 0.18 (21%) in optB88-vdW and 0.27 (30%) in RPBE. These are too few for a pass.", "A lower arrangement may exist. A fragment that is no step's reactant has seldom had such a start.", "Of 161 random states and tops on covered faces, a search twice as long from another seed found one lower by over 0.1 eV for 29 (18%), by 1.12 eV at most, and only a higher one for 25. It found one for 1 of the 2 that had none.", "In 14 random cases with no spin in the narrower cells, VASP's r²SCAN+rVV10 gave the saddles' heights over their two ends within 0.008 eV of this program's on average (1.0% of their mean size), and 0.04 eV at worst."], "search": "The learned potential PET-MAD relaxed 72 starts, and then 32 changes to the lowest. Some were set aside, as it broke up (3 starts). Another learned potential relaxed the lowest again. DFT relaxed 5 of the proposed structures.", "reaction": "HCOOH(g) → HCOOH*", "its_energy_eV": {"covered": {"rev-vdW-DF2": -0.7, "r²SCAN+rVV10": -0.81, "optB88-vdW": -0.88, "RPBE": 0.03, "range": "0.91 eV, 150% of their mean size (0.18 eV without RPBE)", "signs": "too near zero to tell"}, "clean": {"rev-vdW-DF2": -0.84, "r²SCAN+rVV10": -1.02, "optB88-vdW": -0.86, "RPBE": -0.19}}, "rise_from_the_clean_face_eV": {"rev-vdW-DF2": 0.14, "r²SCAN+rVV10": 0.21, "optB88-vdW": -0.01, "RPBE": 0.21, "range": "0.22 eV, 154% of their mean size (0.22 eV without RPBE)", "signs": "too near zero to tell"}, "in_rev-vdW-DF2": {"bonded": "O to 1 Ru", "bonded_on_the_clean_face": "O to 1 Ru", "bonds_to_the_slab_Å": {"O1–Ru(s)": [2.21]}, "own_bonds_Å": {"O1–C2": 1.24, "C2–H3": 1.1, "C2–O4": 1.31, "O4–H5": 1.04}, "bader_charge_e": -0.13, "bader_charges_e": {"O1": -1.14, "C2": 1.55, "H3": 0.08, "O4": -1.1, "H5": 0.48}, "work_function_eV": {"the_layer_alone": 3.84, "with_it": 3.83}, "wavenumbers_cm-1": "84 97 123 157 229 287 659 746 952 1146 1272 1349 1584 2396 2978", "to_the_nearest_spectators_Å": ["O4–H(l) 2.49", "O4–H(l) 2.71", "H5–H(l) 2.85"], "structure_Å": "O1 0.00 0.00 2.23; C2 0.80 -0.27 3.13; H3 0.53 -0.10 4.19; O4 2.01 -0.76 2.99; H5 2.19 -0.91 1.97; Ru(s) 0.15 -0.10 0.03; H(l) 0.93 -2.84 2.14; H(l) 3.46 1.48 2.53; H(l) 4.70 -2.23 2.16"}, "run_times": ["a search for a fragment's layers with the learned potential PET-MAD (120 atoms): 2,572 s on 16 vCPUs (AMD EPYC).", "anneals by molecular dynamics, and relaxations with a learned potential, and not DFT (88 atoms): 100 s on one shared H100.", "relaxations with a learned potential, and not DFT, 2 runs (88 to 93 atoms): 2 s each on one shared H100.", "rev-vdW-DF2 relaxation of a slab in our DFT code, 9 runs (88 to 93 atoms): 51 to 374 s each on 16 vCPUs (AMD EPYC, Intel Xeon).", "rev-vdW-DF2 single point on a slab in our DFT code, with a search for lower electronic states, 5 runs (88 to 93 atoms): 25 to 489 s each on 16 vCPUs (AMD EPYC, Intel Xeon).", "a search for a fragment's poses with the learned potential PET-MAD (69 atoms): 489 s on 16 vCPUs (AMD EPYC).", "a search for a fragment's poses among spectators with the learned potential PET-MAD (93 atoms): 422 s on 16 vCPUs (AMD EPYC).", "r²SCAN+rVV10 single point on a slab in our DFT code, with a search for lower electronic states, 2 runs (88 to 93 atoms): 154 to 243 s each on 16 vCPUs (AMD EPYC, Intel Xeon).", "optB88-vdW single point on a slab in our DFT code, with a search for lower electronic states, 2 runs (88 to 93 atoms): 70 to 71 s each on 16 vCPUs (AMD EPYC, Intel Xeon).", "RPBE single point on a slab in our DFT code, with a search for lower electronic states, 2 runs (88 to 93 atoms): 58 to 59 s each on 16 vCPUs (AMD EPYC).", "rev-vdW-DF2 force constants of an adsorbate by finite differences in our DFT code (93 atoms): 438 s on 16 vCPUs (AMD EPYC)."]}